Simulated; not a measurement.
{"formula": "La6YS8", "space_group": "Fm-3m", "property": "electric field gradients and quadrupole couplings", "method": {"name": "r²SCAN+rVV10", "program": "dft", "known_error": "In our tests on 74 crystals, 83 quadrupole couplings of various elements lay typically 10% from the measured ones, and within 25% four times in five, though small ones can be far off."}, "notes": ["The gradients are for atoms at rest. Vzz is the tensor's principal value of largest size. A coupling is the size of eQVzz/h, for the isotope's tabulated quadrupole moment Q (Stone, IAEA, INDC(NDS)-0833, 2021). A site's number counts its element's sites in the structure's order."], "caution": "Some of these results are doubtful; see the notes after them.", "structure": {"cell": {"a": 11.664}, "sites": [["La", "24d", 0, 0.25, 0.25], ["Y", "4a", 0, 0, 0], ["S", "8c", 0.25, 0.25, 0.25], ["S", "24e", 0.238, 0, 0]], "relaxed_in": "r²SCAN+rVV10", "starting_structure": "a calculated one from the Alexandria database"}, "values": {"sites": {"La": {"Vzz_1e21_V_per_m2": 2.84, "asymmetry": 0.55, "Vzz_axis": "along ⟨110⟩", "isotope": "139La", "quadrupole_coupling_size_MHz": 14.1, "highest_NQR_line_MHz": 2.94}, "Y": {"Vzz_1e21_V_per_m2": 0.0}, "S1": {"Vzz_1e21_V_per_m2": 0.0}, "S2": {"Vzz_1e21_V_per_m2": 0.66, "asymmetry": 0.0, "isotope": "33S", "quadrupole_coupling_size_MHz": 1.11, "highest_NQR_line_MHz": 0.557}}}, "ground_state": {"method": "r²SCAN+rVV10", "program": "dft", "energy_above_hull_meV_per_atom": 34, "magnetic_order": "none"}, "notes_on_the_results": {"notes": ["At S2, a coarser mesh of k-points may change the gradient by up to a quarter, or by 0.04 × 10²¹ V/m² where it is small."]}, "run_times": {"this_property": ["r²SCAN+rVV10 single point with electric field gradients (15 atoms, 8×8×8 k-mesh): 13 s on 16 vCPUs (AMD EPYC).", "r²SCAN+rVV10 single point with electric field gradients (15 atoms, 6×6×6 k-mesh): 20 s on 4 vCPUs (AMD EPYC).", "Together these used 4.8 vCPU-minutes."]}}